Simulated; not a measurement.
{"material": "amorphous Y₀.₆Nb₀.₄O₁.₁₆N₀.₅ on GaN", "family": "amorphous insulators on GaN and silicon carbide", "design": {"channel": "GaN", "host": "Y", "guest": "Nb", "share": 0.4, "nitrogen": 0.3}, "what": "one cell of amorphous Y₀.₆Nb₀.₄O₁.₁₆N₀.₅", "formula": "Nb16Y24N20O46", "method": "Quenched from the melt with the learned potential PET-MAD, which also gave the vibrations, and relaxed with its cell in r²SCAN (our DFT code). The gap with vibrations is from one snapshot, so its difference from the gap at rest is noisy. A gap is at Γ. It passes over one filled level for every 20 anions, and up to as many empty ones that are spread over fewer than ten atoms. The optical permittivity is from r²SCAN in VASP.", "check_against_measurements": {"summary": "Barriers for holes were compared with 18 photoemission values from three groups, mostly of simple oxides on GaN. A change of insulator within one group's values was 0.63 eV off, against 1.03 eV for predicting no change, but among the metal oxides alone it was hardly better than predicting no change. Barriers for electrons failed the same check (1.6 eV off, no better than no change), and oxynitrides, the interface's own dipole and the other properties are unchecked.", "properties": {"barrier for holes": {"bar": "missed, with an error in a change of 0.63 eV, where 0.5 was allowed and predicting no change gives 1.03", "least_change_taken_as_resolved": "0.65 eV"}}, "failed": {"barrier for electrons": "an error in a change of 1.63 eV, against a bar of 0.50 and 1.60 for predicting no change"}}, "known_limit": "Against 12 measured cases on GaN and SiC, ten of this method's conduction edges were within about 0.8 eV, as often high as low. MgO's was about 3 eV too low, and that of an oxide of Al and Ti 1.5 eV too high. So a change in the barrier for electrons between insulators was no better than predicting none.", "caveats": ["By our own rule, a cell is partly crystallised if its cations' strongest Bragg peak is over half a perfect crystal's. Glassy ones have 0.15 to 0.4 of it, and some lie between.", "The hybrid's gaps of these glasses can miss those of real films by about 2 eV either way. Silica's is 9.9 eV against a measured 8.9 (Afanas'ev and Stesmans, 2000), and MgO's barriers on GaN are 2.3 eV for holes and 0.1 for electrons, against a measured 1.2 and 2.8 (Supardan and colleagues, 2019)."], "quench_ps": 14.1, "partly_crystallised": false, "density_g_cm3": 4.849, "optical_permittivity_zz": 4.795, "gap_ev": {"r2scan": 3.034, "hse06": 3.872, "dielectric_dependent_pbe0": 4.292, "dielectric_dependent_pbe0_with_vibrations": 4.23}, "cations": {"Nb": {"anions_around": 5.125, "median_bond_angstrom": 1.958}, "Y": {"anions_around": 6.25, "median_bond_angstrom": 2.323}}, "largest_force_left_ev_angstrom": 0.047, "structure_from_learned_potential": {"lattice_angstrom": [[11.734, 0.0, 0.0], [0.0, 11.734, 0.0], [0.0, 0.0, 11.734]], "sites_fractional": [["O", 0.5853, 0.5826, 0.6094], ["O", 0.4376, 0.1664, 0.4674], ["O", 0.7054, 0.1097, 0.7389], ["O", 0.5277, 0.3737, 0.4882], ["O", 0.0602, 0.7968, 0.2777], ["O", 0.9268, 0.1454, 0.826], ["Nb", 0.6503, 0.4811, 0.4985], ["Nb", 0.7717, 0.6672, 0.3395], ["Y", 0.9504, 0.8033, 0.0947], ["Nb", 0.318, 0.0723, 0.7539], ["Nb", 0.0528, 0.5308, 0.2563], ["Nb", 0.5047, 0.8738, 0.0619], ["Y", 0.8337, 0.9771, 0.8333], ["N", 0.1529, 0.4106, 0.8366], ["O", 0.4056, 0.4644, 0.3197], ["O", 0.7101, 0.055, 0.9638], ["Y", 0.6762, 0.2289, 0.4765], ["N", 0.8361, 0.2123, 0.1102], ["O", 0.5455, 0.2719, 0.2763], ["Y", 0.1636, 0.8527, 0.8584], ["O", 0.9597, 0.3419, 0.7059], ["O", 0.3846, 0.7869, 0.9979], ["Y", 0.5899, 0.4478, 0.216], ["Nb", 0.192, 0.7758, 0.3669], ["O", 0.4954, 0.8587, 0.2177], ["O", 0.48, 0.0237, 0.0167], ["N", 0.306, 0.2307, 0.7456], ["O", 0.6278, 0.6267, 0.8741], ["O", 0.8039, 0.7182, 0.1862], ["Y", 0.4483, 0.6238, 0.9106], ["Y", 0.0815, 0.1672, 0.9486], ["Nb", 0.9777, 0.1809, 0.4822], ["O", 0.3542, 0.7012, 0.4467], ["Y", 0.4638, 0.686, 0.2816], ["O", 0.9043, 0.9656, 0.0035], ["O", 0.5275, 0.6026, 0.1119], ["N", 0.6238, 0.5967, 0.3447], ["O", 0.7143, 0.3861, 0.3629], ["Nb", 0.1297, 0.4431, 0.9969], ["O", 0.2054, 0.0389, 0.874], ["O", 0.9003, 0.5384, 0.3017], ["N", 0.8211, 0.6248, 0.7194], ["Y", 0.0674, 0.9357, 0.591], ["Y", 0.2235, 0.6957, 0.0699], ["O", 0.0961, 0.6739, 0.8827], ["Y", 0.7128, 0.6462, 0.0329], ["N", 0.0743, 0.5835, 0.1062], ["Nb", 0.7931, 0.0564, 0.1031], ["N", 0.3032, 0.7079, 0.7723], ["N", 0.9873, 0.8564, 0.7526], ["Nb", 0.6029, 0.9853, 0.6548], ["N", 0.3222, 0.201, 0.2645], ["O", 0.794, 0.5843, 0.4918], ["Y", 0.7736, 0.9795, 0.3716], ["N", 0.274, 0.5394, 0.9601], ["O", 0.8802, 0.9592, 0.2155], ["O", 0.4767, 0.456, 0.8271], ["N", 0.0674, 0.3748, 0.23], ["N", 0.7572, 0.7991, 0.4271], ["N", 0.7343, 0.3149, 0.8567], ["Nb", 0.835, 0.2463, 0.7337], ["N", 0.7498, 0.4496, 0.0958], ["N", 0.7331, 0.3851, 0.6073], ["O", 0.16, 0.7837, 0.5275], ["O", 0.6467, 0.0441, 0.5096], ["O", 0.485, 0.2567, 0.0089], ["Y", 0.0562, 0.9965, 0.2722], ["Y", 0.4826, 0.1463, 0.1583], ["Y", 0.7026, 0.7313, 0.6042], ["Y", 0.3527, 0.3484, 0.9018], ["N", 0.0973, 0.118, 0.1277], ["O", 0.2425, 0.5007, 0.6404], ["Nb", 0.1702, 0.2399, 0.1971], ["Y", 0.3489, 0.799, 0.6089], ["O", 0.0969, 0.1634, 0.3538], ["Nb", 0.4096, 0.296, 0.3764], ["O", 0.8235, 0.1725, 0.365], ["Nb", 0.8164, 0.3388, 0.004], ["O", 0.6646, 0.0457, 0.202], ["N", 0.484, 0.0384, 0.7582], ["O", 0.1241, 0.846, 0.035], ["Nb", 0.9438, 0.6974, 0.7938], ["Y", 0.5835, 0.1546, 0.882], ["O", 0.0464, 0.5938, 0.6962], ["Y", 0.868, 0.3353, 0.2804], ["O", 0.9701, 0.3426, 0.4635], ["N", 0.2635, 0.9789, 0.6292], ["O", 0.2147, 0.9407, 0.3703], ["O", 0.2844, 0.7252, 0.2396], ["O", 0.6423, 0.8241, 0.0147], ["O", 0.9591, 0.9994, 0.4479], ["O", 0.147, 0.5946, 0.3777], ["Y", 0.9131, 0.4933, 0.5994], ["O", 0.5322, 0.847, 0.6016], ["O", 0.8742, 0.7146, 0.9446], ["O", 0.7197, 0.8871, 0.7128], ["Y", 0.6504, 0.482, 0.7686], ["Y", 0.1631, 0.3247, 0.6594], ["Nb", 0.1981, 0.5781, 0.7828], ["N", 0.0927, 0.1466, 0.587], ["N", 0.2073, 0.3032, 0.0403], ["O", 0.2703, 0.3264, 0.4739], ["Y", 0.2924, 0.5196, 0.4645], ["O", 0.9734, 0.3642, 0.9761], ["O", 0.8399, 0.1753, 0.584], ["Y", 0.2542, 0.1113, 0.4649]]}, "structure_after_r2scan": {"lattice_angstrom": [[11.431, 0.058, 0.111], [0.058, 11.661, 0.12], [0.111, 0.12, 11.914]], "sites_fractional": [["O", 0.5697, 0.5894, 0.607], ["O", 0.4493, 0.1611, 0.4534], ["O", 0.7208, 0.0878, 0.7606], ["O", 0.4999, 0.3976, 0.4701], ["O", 0.0714, 0.7922, 0.2877], ["O", 0.9379, 0.1258, 0.8312], ["Nb", 0.637, 0.4853, 0.4989], ["Nb", 0.761, 0.6631, 0.3335], ["Y", 0.9593, 0.8009, 0.1065], ["Nb", 0.3219, 0.0579, 0.7649], ["Nb", 0.062, 0.5319, 0.2571], ["Nb", 0.4984, 0.8656, 0.0397], ["Y", 0.8221, 0.9458, 0.8647], ["N", 0.1799, 0.4373, 0.8217], ["O", 0.3891, 0.4387, 0.2839], ["O", 0.7204, 0.0663, 0.9912], ["Y", 0.6478, 0.2287, 0.4602], ["N", 0.8499, 0.2372, 0.1131], ["O", 0.5511, 0.2592, 0.2765], ["Y", 0.1793, 0.8191, 0.8732], ["O", 0.9632, 0.3383, 0.7111], ["O", 0.366, 0.7862, 0.9703], ["Y", 0.5814, 0.4406, 0.221], ["Nb", 0.2055, 0.772, 0.3776], ["O", 0.5006, 0.922, 0.1908], ["O", 0.4709, 0.0197, 0.9948], ["N", 0.2904, 0.214, 0.7633], ["O", 0.603, 0.6234, 0.8791], ["O", 0.8019, 0.7139, 0.1814], ["Y", 0.4199, 0.6122, 0.8841], ["Y", 0.0803, 0.1177, 0.9574], ["Nb", 0.9751, 0.176, 0.4902], ["O", 0.372, 0.7042, 0.4475], ["Y", 0.5049, 0.7649, 0.3025], ["O", 0.9316, 0.98, 0.013], ["O", 0.5243, 0.7056, 0.1212], ["N", 0.6122, 0.5976, 0.3265], ["O", 0.7091, 0.3914, 0.3613], ["Nb", 0.133, 0.471, 0.9875], ["O", 0.2142, 0.0038, 0.8839], ["O", 0.9054, 0.541, 0.3085], ["N", 0.8069, 0.6146, 0.7295], ["Y", 0.0688, 0.9297, 0.6026], ["Y", 0.2562, 0.6894, 0.1113], ["O", 0.0816, 0.6391, 0.8747], ["Y", 0.7, 0.6646, 0.0259], ["N", 0.0788, 0.5937, 0.1117], ["Nb", 0.8169, 0.076, 0.1161], ["N", 0.2924, 0.6919, 0.7558], ["N", 0.9882, 0.8439, 0.7585], ["Nb", 0.6166, 0.9851, 0.6633], ["N", 0.3192, 0.1883, 0.2433], ["O", 0.7847, 0.5923, 0.4911], ["Y", 0.7759, 0.9813, 0.3755], ["N", 0.2892, 0.5233, 0.0087], ["O", 0.892, 0.9574, 0.2232], ["O", 0.4657, 0.4421, 0.819], ["N", 0.0717, 0.3749, 0.2356], ["N", 0.7086, 0.7999, 0.4026], ["N", 0.7406, 0.3103, 0.855], ["Nb", 0.8462, 0.2267, 0.7457], ["N", 0.7126, 0.4643, 0.0743], ["N", 0.7122, 0.3879, 0.6006], ["O", 0.1659, 0.7738, 0.5351], ["O", 0.6557, 0.0458, 0.5199], ["O", 0.4878, 0.2478, 0.0144], ["Y", 0.0655, 0.9947, 0.2906], ["Y", 0.4985, 0.1174, 0.158], ["Y", 0.6977, 0.7304, 0.6029], ["Y", 0.349, 0.3328, 0.9129], ["N", 0.0906, 0.1101, 0.1409], ["O", 0.222, 0.4913, 0.5997], ["Nb", 0.1665, 0.2422, 0.1766], ["Y", 0.3555, 0.7966, 0.6078], ["O", 0.0935, 0.1605, 0.3662], ["Nb", 0.3934, 0.2823, 0.3494], ["O", 0.8225, 0.1737, 0.3742], ["Nb", 0.8117, 0.3604, 0.0017], ["O", 0.6882, 0.0622, 0.2181], ["N", 0.493, 0.0455, 0.7564], ["O", 0.1367, 0.8172, 0.0447], ["Nb", 0.9339, 0.6912, 0.798], ["Y", 0.5895, 0.1511, 0.8893], ["O", 0.0264, 0.6052, 0.6671], ["Y", 0.8759, 0.3346, 0.2923], ["O", 0.9678, 0.3411, 0.4717], ["N", 0.27, 0.974, 0.6382], ["O", 0.2191, 0.9402, 0.3942], ["O", 0.3175, 0.7784, 0.2544], ["O", 0.6435, 0.8494, 0.9727], ["O", 0.954, 0.9912, 0.4612], ["O", 0.186, 0.5949, 0.3503], ["Y", 0.9009, 0.4827, 0.5967], ["O", 0.5381, 0.8495, 0.6096], ["O", 0.8647, 0.7457, 0.9438], ["O", 0.7323, 0.875, 0.7134], ["Y", 0.6464, 0.4787, 0.7722], ["Y", 0.1636, 0.3144, 0.6587], ["Nb", 0.1766, 0.5738, 0.7321], ["N", 0.0897, 0.1389, 0.5948], ["N", 0.1751, 0.2982, 0.0207], ["O", 0.2714, 0.3088, 0.4659], ["Y", 0.3328, 0.5128, 0.4519], ["O", 0.952, 0.4335, 0.9694], ["O", 0.8329, 0.1802, 0.594], ["Y", 0.2596, 0.1054, 0.4778]]}, "run_times": ["r²SCAN and HSE06 on the channel's crystal in our DFT code (4 atoms): 11 s on 16 vCPUs (Intel Xeon).", "melt, quench and vibrations of the glass with PET-MAD, 6 runs (106 atoms): 1,191 to 1,724 s each on 4 vCPUs (Intel Xeon).", "r²SCAN relaxation of the glass in our DFT code, 6 runs (106 atoms): 295 to 851 s each on 16 vCPUs (AMD EPYC, Intel Xeon).", "levels of the glass in our DFT code, once with HSE06 and twice with dielectric-dependent PBE0, 6 runs (106 atoms): 258 to 482 s each on 16 vCPUs (AMD EPYC, Intel Xeon).", "melt and quench of the insulator on the channel with PET-MAD, 10 runs (282 atoms): 883 to 2,421 s each on 16 vCPUs (AMD EPYC, Intel Xeon).", "r²SCAN relaxation of the stack in our DFT code, 10 runs (372 atoms): 315 to 1,817 s each on 16 vCPUs (AMD EPYC, Intel Xeon)."]}